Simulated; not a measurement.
{"formula": "Ba5Nb2Ta2O15", "space_group": "P-3m1", "property": "random alloy", "of": {"alloy": "Ba5(Nb1-xTax)4O15", "x": 0.5}, "method": {"name": "r²SCAN on a special quasirandom cell of 96 atoms, at 0 K and without the entropy of mixing; the gap is HSE06's without spin–orbit coupling, self-consistent on one k-point, plus what a dense mesh adds in the end members, and with degenerate band edges averaged", "program": "The DFT code, and icet 4.0 for the arrangement", "known_error": "In our tests on 35 oxides of early transition metals to which it gave over 4 eV, HSE06's gap was always wider than the measured one, mostly an edge of absorption, by 1.0 eV on average; in 15 alloys, mostly of tetrahedral semiconductors, its bowing was 0.2 eV off on average."}, "notes": ["In our tests two codes' mixing energies differed by up to 1.3 meV per atom, which here would be 0.03 eV in the interaction parameter.", "The distances are means over each shared site's 3 or 6 nearest atoms.", "Nb is spread evenly over 2 kinds of site, though real atoms may prefer one.", "The formation energy is relative to bcc Ba, bcc Nb, bcc Ta and O₂ molecules."], "caution": "Some of these results are doubtful; see the notes after them.", "values": {"band_gap_eV": 4.25, "band_gap_with_spin_orbit_eV": 4.22, "gap_type": null, "valence_top_at": "A", "conduction_bottom_at": "Γ", "least_direct_gap_eV": 4.27, "bowing_at_this_x_eV": 0.4, "bowing_with_spin_orbit_eV": 0.28, "end_members_gaps_in_this_structure_eV": {"Ba5Nb4O15": 4.14, "Ba5Ta4O15": 4.55}, "mixing_energy_meV_per_atom": -0.3, "interaction_parameter_eV_per_shared_site": -0.007, "formation_energy_eV_per_atom": -3.263, "density_g_per_cm3": 7.09, "volume_Å3_per_atom": 14.39, "volume_above_vegards_law_percent": 0.0, "mean_nearest_neighbour_distances_Å": {"Nb–O": 1.96, "Ta–O": 1.96}}, "structure": {"cell": {"a": 5.806, "c": 11.835}, "sites": [["Ba", "1a", 0, 0, 0], ["Ba", "2d", "1/3", "2/3", 0.2099], ["Ba", "2d", "1/3", "2/3", 0.5694], [{"Nb": 0.5, "Ta": 0.5}, "2c", 0, 0, 0.3153], [{"Nb": 0.5, "Ta": 0.5}, "2d", "1/3", "2/3", 0.8955], ["O", "3e", 0.5, 0, 0], ["O", "6i", 0.1634, 0.8366, 0.3865], ["O", "6i", 0.1693, 0.8307, 0.8087]], "relaxed_in": "r²SCAN", "starting_structure": "one between the relaxed Ba5Nb4O15 and Ba5Ta4O15, both begun in the structure of Ba5Nb4O15, which is a measured one from the Crystallography Open Database"}, "ground_state": {"method": "r²SCAN", "program": "dft", "energy_above_hull_meV_per_atom": 8}, "notes_on_the_results": {"notes": ["The direct and indirect gaps are too close to tell which is the smaller.", "The gap with spin–orbit coupling is HSE06's, less the 0.03 eV that the coupling takes from r²SCAN's gap in this cell.", "Among measured and predicted phases the hull is of Ba5Ta2Nb2O15 (P-3m1), and lies 8 meV per atom below the end members in this structure, from which the mixing energy is taken.", "The structure is the supercell's average, in Ba5Nb4O15's symmetry, and the atoms lie up to 0.03 Å from its sites. A learned potential took the relaxation's first steps, and DFT finished it.", "The crystal lies 8 meV per atom above another structure of this formula, one from our own calculations in space group P-3m1. That structure has a formation energy of −3.271 eV per atom and 14.4 Å³ per atom, and is listed with 24 atoms in its primitive cell. On its own mesh of k-points, that structure's gap is 3.7 eV in r²SCAN."]}, "run_times": {"this_property": ["r²SCAN single point, 2 runs (24 atoms): 16 s (36 k-points, spin-polarised) and 17 s (196 k-points) on 4 vCPUs (Intel Xeon 6975P-C).", "r²SCAN relaxation (24 atoms, 36 k-points, 5 steps): 10 s on 4 vCPUs (AMD EPYC 9R45).", "r²SCAN single point with band energies, 2 runs (24 atoms, 36 k-points): 9 s (bands at 46 k-points) and 9 s (bands at 24 k-points) on 16 vCPUs.", "The learned potential PET-MAD, first guess at the structure, which DFT may not use (24 atoms): 16 s on 4 vCPUs (AMD EPYC).", "r²SCAN single point, 3 runs (24 atoms): from 16 s (32 k-points) to 22 s (36 k-points, spin-polarised) on 4 vCPUs (AMD EPYC), summing to 55 s.", "r²SCAN single point (24 atoms, 196 k-points): 9 s on 16 vCPUs (AMD EPYC).", "r²SCAN relaxation, 2 runs: 7 s (24 atoms, 36 k-points, 5 steps) and 57 s (96 atoms, 2×2×2 k-mesh, 6 steps) on 16 vCPUs (AMD EPYC).", "r²SCAN single point with band energies, 2 runs: 11 s (24 atoms, 36 k-points, bands at 46 k-points) and 15 s (96 atoms, 1 k-point, bands at 2 k-points) on 16 vCPUs (AMD EPYC).", "r²SCAN single point with band energies, 3 runs (24 atoms): from 8 s (4 k-points, bands at 2 k-points) to 15 s (36 k-points, bands at 9 k-points) on 4 vCPUs (AMD EPYC), summing to 32 s.", "The learned potential PET-MAD, relaxations of the shaken end members, with the choice of their supercell (96 atoms): 85 s on 4 vCPUs (AMD EPYC).", "HSE06 single point with band energies, 4 runs (24 atoms, bands at 2 k-points): from 35 s to 38 s (both of those: 36 k-points) on 16 vCPUs (AMD EPYC), summing to 2.5 min.", "icet and the learned potential PET-MAD, search for a special quasirandom structure, and its relaxation to start DFT from (96 atoms): 47 s on 4 vCPUs (AMD EPYC).", "r²SCAN+SOC single point with band energies, 2 runs (24 atoms, 4 k-points, bands at 2 k-points): 17 to 18 s each on 4 vCPUs (AMD EPYC).", "r²SCAN+SOC single point with band energies (96 atoms, 1 k-point, bands at 2 k-points): 63 s on 16 vCPUs (AMD EPYC).", "HSE06 single point with unfolded bands (96 atoms, 1 k-point, bands at 2 k-points): 11 min on 16 vCPUs (AMD EPYC).", "Together these used 4.8 vCPU-hours.", "Its runs, timed or not, include those on its pure end members."]}}